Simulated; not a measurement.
{"formula": "CaCuO2", "space_group": "Cmcm", "property": "electronic permittivity and Born charges", "method": {"name": "HSE06 perturbation theory, with the ions held, on the structure from r²SCAN, in its magnetic order and averaged over that order's domains", "program": "dft", "known_error": "In our tests of HSE06 on 15 magnetic insulators, beside four in which it gave no value or didn't finish, the electronic permittivity was typically 6% from the measured one, and no crystal's mean error was much over 10%, except in two compounds of Eu, whose values were 20 and 51% too high."}, "notes": ["The indices and the reflectance, at normal incidence, hold well below the gap and above the vibrations, and the polarisability is by Clausius and Mossotti's relation. A single permittivity is a mean over directions, and the single index and the reflectance follow from the mean electronic permittivity. The principal indices are listed lowest first, and the birefringence is their spread.", "Tensors have x along a and y in the plane of a and b, and a Born tensor is that of the atom at its site's listed position, with a row for each direction of the field. An element's sites are numbered in the structure's order.", "The structure's stability wasn't tested in HSE06.", "The remaining notes are on the crystal's structure and ground state.", "r²SCAN can choose the wrong magnetic order, or give one to a crystal that really has none."], "caution": "Some of these results are doubtful; see the notes after them.", "values": {"electronic_permittivity": 4.23, "refractive_index": 2.06, "principal_refractive_indices": [1.825, 2.057, 2.265], "birefringence": 0.44, "reflectance_below_the_gap": 0.12, "electronic_polarisability_Å3_per_formula_unit": 6.17, "electronic_permittivity_tensor": [[3.33, 0, 0], [0, 4.23, 0], [0, 0, 5.13]], "born_charges_e": [{"site": "Ca", "mean": 2.44, "tensor": [[2.41, 0, 0], [0, 2.66, 0], [0, 0, 2.27]]}, {"site": "Cu", "mean": 1.68, "tensor": [[0.55, 0, 0], [0, 2.03, 0], [0, 0, 2.46]]}, {"site": "O1", "mean": -2.17, "tensor": [[-1.79, 0, 0], [0, -2.74, 0], [0, 0, -1.97]]}, {"site": "O2", "mean": -1.96, "tensor": [[-1.16, 0, 0], [0, -1.95, 0], [0, 0, -2.76]]}]}, "structure": {"cell": {"a": 3.304, "b": 15.786, "c": 3.823}, "sites": [["Ca", "4c", 0, 0.1718, 0.25], ["Cu", "4c", 0, 0.4374, 0.25], ["O", "4c", 0, 0.3168, 0.25], ["O", "4c", 0, 0.5591, 0.25]], "relaxed_in": "r²SCAN", "starting_structure": "a calculated one from the Alexandria database"}, "ground_state": {"method": "r²SCAN", "program": "dft", "energy_above_hull_meV_per_atom": 19, "magnetic_order": "antiferromagnetic"}, "notes_on_the_results": {"notes": ["Where the gap without exact exchange is narrow or closed, as it is here, HSE06's electronic permittivity can be far off.", "The remaining notes are on the crystal's structure and ground state.", "Another structure of this formula, one from the Materials Project in space group P4/mmm, lies 11 meV per atom below the crystal.", "Without a U, the gap in r²SCAN of a compound with moments on an open d shell can be several times too narrow."]}, "run_times": {"this_property": ["HSE06 single point (16 atoms, 60 k-points, spin-polarised): 49 s on 16 vCPUs (AMD EPYC).", "HSE06 DFPT permittivity and Born charges with their ground state (16 atoms, 60 k-points, further k-points of its own for the field's response, spin-polarised): 7.8 min on 32 vCPUs (AMD EPYC).", "Together these used 4.4 vCPU-hours."]}}